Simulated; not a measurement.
{"formula": "CaSc4Ag5", "space_group": "P4/mmm", "property": "optical response and colour of a metal", "method": {"name": "r²SCAN", "program": "dft", "known_error": "In our tests on 21 metals, its reflectance near 633 nm missed the measured one by 4 percentage points in the median, but by 19 to 28 in copper, TiN and AuAl₂, and in an earlier test by 38 in VN."}, "notes": ["The spectrum is that of independent particles, without local fields or spin–orbit coupling. The free electrons' damping isn't calculated, but taken as 0.1 eV. The transitions between bands are smeared by 0.1 eV, and their lifetimes, which would smooth peaks and dips, are left out.", "A reflectance is a flat surface's at normal incidence, and the colour is that of its mirror reflection in daylight. They and ε are means over polarisations. The film is free-standing and has that mean ε, and the sunlight is AM1.5G. The sphere is far smaller than the wavelength, and a value for a range is a mean over photon energy.", "r²SCAN puts the filled d bands of Ag too high, so any transitions from them begin too low, in a true metal by some tenths of an eV.", "The lowest plasmon is taken as the first energy at which ε₁ rises through zero with an ε₂ under 2, or under 5 if that zero is sharp. The strongest peak of energy loss can lie far higher. Over 8 eV ε₁ often grazes zero, so the plasmon can be many eV wide, and another zero could have counted. Its energy hasn't been tested against measurement."], "structure": {"cell": {"a": 3.455, "c": 17.434}, "sites": [["Ca", "1a", 0, 0, 0], ["Sc", "2g", 0, 0, 0.2096], ["Sc", "2g", 0, 0, 0.4031], ["Ag", "1d", 0.5, 0.5, 0.5], ["Ag", "2h", 0.5, 0.5, 0.1203], ["Ag", "2h", 0.5, 0.5, 0.3063]], "relaxed_in": "r²SCAN", "starting_structure": "a calculated one from the Alexandria database"}, "values": {"unscreened_plasma_energy_of_free_electrons_eV": 4.39, "least_unscreened_plasma_energy_over_polarisations_eV": 3.36, "polarisation_of_plasmon_and_onset": "across c", "lowest_plasmon_eV": 11.0, "interband_onset_eV": null, "reflectance_percent": {"450 nm": 38, "550 nm": 38, "633 nm": 48, "650 nm": 51}, "permittivity_at_633_nm": {"ε1": -3.1, "ε2": 6.7}, "interband_ε2": {"0.5 eV": 87, "0.75 eV": 24, "1 eV": 9.3, "1.25 eV": 8.5, "1.5 eV": 7.6, "2 eV": 6.4, "3 eV": 7.3, "5 eV": 5.2}, "plasmonic_quality_−ε1/ε2_at_633_nm": 0.46, "colour_CIELAB": {"L*": 69, "a*": 7, "b*": 2, "C*": 7}, "sunlight_absorbed_by_an_opaque_piece_percent": 39, "daylight_through_a_10_nm_film_percent": 51, "width_of_hyperbolic_range_eV": 0.0, "absorption_of_a_small_sphere_in_water_um2_per_um3": {"400 to 700 nm": 31, "700 to 1350 nm": 9.1}, "mean_interband_ε2_from_800_to_2500_nm": 19}, "ground_state": {"method": "r²SCAN", "program": "dft", "energy_above_hull_meV_per_atom": 11, "magnetic_order": "none"}, "notes_on_the_results": {"notes": ["The free electrons' plasma energy is 4.39 eV (4.8 across c and 3.4 along c). The plasmon is given for light polarised across c, where the crystal conducts best. That polarisation's ε₁ first rises through zero at 2.38 eV, but with an ε₂ of 7.7 that is too damped to count as a plasmon. The lowest zero that is sharp, or has little loss, is the plasmon at 11.00 eV.", "Up to 8 eV, the mean ε₂ of the transitions between bands has a local peak of 8.5 at 6.3 eV. For light polarised across c, the ε₂ of the transitions between bands is already over 1 at 0.3 eV, the lowest energy that is looked at, so no onset is given. A clear window, in which it stays under 1 just above the plasmon, is looked for only where the plasmon lies under 5 eV.", "Between 0.5 and 5 eV, a small sphere of it in water absorbs with its most prominent peak at 3.69 eV, where its cross-section for each volume is 57 μm² per μm³ and ε is −0.49 + 4.4i. The sphere's plasmon needs ε₁ near −3.5 and a small ε₂.", "From 2.41 eV to 3.40 eV, ε₁ is negative for one polarisation and positive for another, and that is the widest of several such stretches. But to count as hyperbolic it has to be larger in size than ε₂ in both, and no such range is 0.05 eV wide. Within that stretch it comes nearest at 3.20 eV, where ε is −0.60 + 6.7i across c and 0.58 + 7.1i along c."]}, "run_times": {"this_property": ["r²SCAN single point with independent-particle optics (10 atoms, 324 k-points, 162-point k-mesh for the optics, 163 bands, k·p interpolation between the k-points): 1.8 min on 4 vCPUs (AMD EPYC)."]}}